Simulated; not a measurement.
{"formula": "Ag2CdSiO4", "space_group": "I-4", "property": "surface energy and band edges", "of": {"face": "(1 0 0)", "termination": "O, with O at 0.12 Å and Ag2CdSi at 1.01 Å beneath it as cut"}, "method": {"name": "r²SCAN on a slab", "program": "dft"}, "notes": ["The slab is bare and stoichiometric. A learned potential (PET-OMat) chose its cut and starting positions, from which r²SCAN relaxed it, with its middle held.", "The remaining notes are on the crystal's structure and ground state.", "r²SCAN puts Cu's and Ag's filled d levels too high, so such a compound's gap is typically 0.8 to 1.5 eV too narrow, and can close."], "caution": "Some of these results are doubtful; see the notes after them.", "values": {"surface_energy_J_per_m2": null, "ionisation_energy_eV": null, "electron_affinity_eV": null}, "structure": {"cell": {"a": 5.837, "c": 6.243}, "sites": [["Ag", "2a", 0, 0, 0], ["Ag", "2c", 0, 0.5, 0.25], ["Cd", "2b", 0, 0, 0.5], ["Si", "2d", 0, 0.5, 0.75], ["O", "8g", 0.1512, 0.3277, 0.5978]], "relaxed_in": "r²SCAN", "starting_structure": "a calculated one from the Alexandria database", "slab": {"atoms": 48, "thickness_A": 17.5, "surface_cell": {"a": 5.84, "b": 6.24, "gamma": 90.0}}}, "ground_state": {"method": "r²SCAN", "program": "dft", "energy_above_hull_meV_per_atom": 73, "magnetic_order": "none"}, "notes_on_the_results": {"notes": ["More than 3.5 Å below the face, neighbouring atoms move 0.5 Å against each other as the slab relaxes, so it may no longer be a piece of this crystal. So its figures are unreliable, and none is given as a value.", "The cut breaks 5.5 Ag–O (2.35 Å) and 5.5 Cd–O (2.19 Å) bonds per nm², besides 11.0 Ag–O (2.95 Å) contacts, for the two new faces together."], "on_the_method": {"known_error": "None applies, since it gives no value."}}, "run_times": {"this_property": ["The learned potential PET-OMat, first guess at the structure, which DFT may not use (8 atoms): 7 s on 4 vCPUs (Intel Xeon).", "The learned potential PET-OMat, screening and relaxations of candidate slabs, 4 runs (at most 128 atoms): from 74 s (1 face) to 11 min (12 faces) on 16 vCPUs (AMD EPYC), summing to 18 min.", "r²SCAN relaxation in a fixed cell, 2 runs (cell with vacuum): 1.8 min (32 atoms, 16 k-points, 5 steps) and 2.3 min (64 atoms, 9 k-points, 6 steps) on 4 vCPUs (Intel Xeon).", "r²SCAN single point, 2 runs: 24 s (8 atoms, 300 k-points) and 80 s (32 atoms, 25 k-points, cell with vacuum) on 4 vCPUs.", "r²SCAN single point (16 atoms, 176 k-points): 11 s on 16 vCPUs (AMD EPYC).", "r²SCAN single point (64 atoms, 16 k-points, cell with vacuum): 4 s on one H100 GPU.", "r²SCAN relaxation in a fixed cell, 4 runs (cell with vacuum): from 57 s (48 atoms, 12 k-points, 7 steps) to 1.7 min (80 atoms, 12 k-points, 8 steps) on 16 vCPUs (AMD EPYC), summing to 5.3 min.", "r²SCAN single point, 8 runs: from 18 s (16 atoms, 180 k-points) to 4.0 min (96 atoms, 49 k-points, cell with vacuum) on 16 vCPUs (AMD EPYC), summing to 10 min.", "r²SCAN single point (48 atoms, 6 k-points, cell with vacuum): 43 s on 4 vCPUs (AMD EPYC).", "r²SCAN single point with band energies, 3 runs (cell with vacuum): from 76 s (48 atoms, 25 k-points, bands at 22 k-points) to 2.1 min (80 atoms, 20 k-points, bands at 16 k-points) on 16 vCPUs (AMD EPYC), summing to 5.1 min.", "r²SCAN single point with band energies (8 atoms, 6×6×6 k-mesh, bands at 1 k-point): 7 s on 4 vCPUs (AMD EPYC).", "HSE06 single point (8 atoms, 6×6×6 k-mesh): 18 s on 16 vCPUs (AMD EPYC).", "HSE06 single point (48 atoms, 6 k-points, cell with vacuum): 89 s on 16 vCPUs (AMD EPYC).", "Together these used 11 vCPU-hours and 4 s of an H100.", "These runs were for 3 cuts of its faces together."]}}